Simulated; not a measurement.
{"series": "Kinks every 4.5 periods in the B step (close-packed, with a triangular microfacet) between the (111) terraces of fcc crystals", "what_changes": "the crystal", "about": "These values are gathered from the members' own records, and the series may have further members that aren't given here. A pair of members is compared in the methods that have both. The methods disagree on it if two put it in opposite orders, each by more than any stated margin, and it's otherwise too close to tell if one is within that margin. Signs are counted likewise. A percentage is null where the mean size is within the margin. Agreement between methods doesn't show that they're right.", "quantities": [{"quantity": "the kink's energy, in meV", "methods_and_checks": [{"for": ["Al"], "about": "Single points in VASP on PBEsol's structures, each stretched to the method's own bulk lattice, at 0 K and with no reconstruction. The slabs are about 24 Å thick, with 0.6 eV of smearing. The k-mesh is about 1.4 times as dense each way as our usual one. The method missed our check against ten measured kink energies: r²SCAN+rVV10 was within about 35% on Cu, Ag and Ni, up to 53% high on Pt, and far off on Pb. It was far off on TiN too, in a comparison that isn't like for like."}, {"for": ["Cu"], "about": "Single points in VASP on PBEsol's structures, each stretched to the method's own bulk lattice, at 0 K and with no reconstruction. The slabs are about 18 Å thick, with 0.3 eV of smearing. The k-mesh is about 1.4 times as dense each way as our usual one. The method missed our check against ten measured kink energies: r²SCAN+rVV10 was within about 35% on Cu, Ag and Ni, up to 53% high on Pt, and far off on Pb. It was far off on TiN too, in a comparison that isn't like for like."}, {"for": ["Ir", "Rh"], "about": "Single points in VASP on PBEsol's structures, each stretched to the method's own bulk lattice, at 0 K and with no reconstruction. The slabs are about 12.5 Å thick, with 0.3 eV of smearing. The method missed our check against ten measured kink energies: r²SCAN+rVV10 was within about 35% on Cu, Ag and Ni, up to 53% high on Pt, and far off on Pb. It was far off on TiN too, in a comparison that isn't like for like."}, {"for": ["Pt"], "about": "Single points in VASP on PBEsol's structures, each stretched to the method's own bulk lattice, at 0 K and with no reconstruction. The slabs are about 18 Å thick, with 0.3 eV of smearing. The method missed our check against ten measured kink energies: r²SCAN+rVV10 was within about 35% on Cu, Ag and Ni, up to 53% high on Pt, and far off on Pb. It was far off on TiN too, in a comparison that isn't like for like."}], "members": [{"member": "Al", "note": "A numerical check moves PBEsol's 63 meV by 9 meV, so the values may be off by about as much.", "r²SCAN+rVV10": 68.0, "PBEsol": 63.0, "RPBE": 45.0, "LDA": 58.0}, {"member": "Cu", "r²SCAN+rVV10": 163.0, "PBEsol": 160.0, "RPBE": 125.0, "LDA": 174.0}, {"member": "Ir", "note": "A numerical check moves PBEsol's 366 meV by 105 meV, so the values may be off by about as much.", "r²SCAN+rVV10": 357.0, "PBEsol": 366.0, "RPBE": 308.0, "LDA": 370.0}, {"member": "Pt"}, {"member": "Rh", "note": "In r²SCAN+rVV10, spin lowers the thinner kinked slab by 17 meV for each kink, so that method's values, which are without spin, aren't of its lowest state. The other methods weren't tried with spin.", "r²SCAN+rVV10": 284.0, "PBEsol": 289.0, "RPBE": 234.0, "LDA": 300.0}]}]}